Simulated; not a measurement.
{"formula": "Ra2MgUO6", "space_group": "Fm-3m", "property": "refractive index and optical absorption", "method": {"name": "r²SCAN with spin–orbit coupling, by independent particles, with the shift that would give HSE06's gap without the coupling, and without excitons, local fields or phonons", "program": "dft", "known_error": "In our tests it missed 15 measured gaps of compounds of Tl, Pb or Bi by 0.4 eV on average, mostly too low, and eight refractive indices were 4% too high."}, "notes": ["Each transition is smeared by 0.1 eV, which limits how well an onset is placed.", "The remaining notes are on the crystal's structure and ground state.", "Nearly all the compounds of Ra from which the hull is built are copies of like elements' compounds, so a missing competing phase is likelier than usual.", "Where empty 5f levels set the gap, that in r²SCAN can be far narrower than a hybrid functional's, and we haven't tested it against measurement.", "With spin–orbit coupling a gap in r²SCAN is usually too narrow, so it needn't be nearer the real one than the gap without."], "caution": "Some of these results are doubtful; see the notes after them.", "structure": {"cell": {"a": 8.504}, "sites": [["Ra", "8c", 0.25, 0.25, 0.25], ["Mg", "4a", 0, 0, 0], ["U", "4b", 0.5, 0.5, 0.5], ["O", "24e", 0.2538, 0, 0]], "relaxed_in": "r²SCAN", "starting_structure": "a guess, made by putting other elements into another crystal's structure, with its cell estimated from like compounds, by learned potentials and a fit to DFT's volumes"}, "values": {"refractive_index_at_long_wavelengths": 2.0, "electronic_permittivity": 4.0, "refractive_index_at_589_nm": 2.04, "abbe_number": 33, "onset_of_direct_absorption_at_1_per_μm_eV": 3.83, "onset_above_band_gap_eV": 0.31, "onset_of_direct_absorption_at_10_per_μm_eV": 4.94, "direct_absorption_at_589_nm_per_μm": 0, "efficiency_of_an_ideal_solar_cell_0.5_μm_thick_by_direct_absorption_percent": 0.5}, "ground_state": {"method": "r²SCAN", "program": "dft", "energy_above_hull_meV_per_atom": 0, "magnetic_order": "none"}, "notes_on_the_results": {"notes": ["Every transition is moved up by 1.60 eV, which without the coupling would make the least direct gap 3.87 eV, as in HSE06. The coupling narrows r²SCAN's least direct gap by 0.34 eV, to 1.92 eV, which the shift makes 3.52 eV. It narrows r²SCAN's band gap by 0.31 eV, and the same change turns the 3.82 eV in HSE06 into 3.52 eV.", "Direct absorption that is under 1 per μm, but can still matter in a thick piece, begins at the least direct gap of 3.52 eV.", "Up to 11 eV, the mean ε₂, smoothed by 0.1 eV, has peaks of 2.6 at 5.5 eV, 3.0 at 7.0 eV, 3.9 at 7.8 eV and 5.6 at 10.4 eV.", "Without the coupling, by the same functional and shift, absorption would reach 1 per μm at 4.50 eV, which is 0.68 eV above its band gap of 3.82 eV; the index at 589 nm would be 2.05; the Abbe number would be 33.3; a film's efficiency would be 0.1%.", "With an empty 5f shell, the real absorption can begin far under HSE06's gap. UO₃'s begins about 1 eV under it (Wei et al., Chem. Sci. 16, 6744, 2025), and uranyl salts absorb from 2.5 eV (Skrodzki et al., Sci. Rep. 8, 11629, 2018), though our HSE06 gives UO₂F₂ a gap of 5.0 eV. r²SCAN misplaces the f levels of uranium, so the transitions from or to them are unreliable."]}, "run_times": {"this_property": ["HSE06 single point with band energies (10 atoms, 4×4×4 k-mesh, bands at 1 k-point): 46 s on 16 vCPUs (Intel Xeon).", "r²SCAN+SOC single point with band energies (10 atoms, 4×4×4 k-mesh, with a search for the band edges over many further k-points): 24 s on 16 vCPUs (AMD EPYC).", "r²SCAN+SOC single point with independent-particle optics (10 atoms, 5×5×5 k-mesh, 30×30×30 k-mesh for the optics, 110 empty bands): 14 min on 32 vCPUs (AMD EPYC).", "r²SCAN single point with independent-particle optics (10 atoms, 5×5×5 k-mesh, 30×30×30 k-mesh for the optics, 55 empty bands): 1.9 min on 16 vCPUs (AMD EPYC).", "r²SCAN single point with independent-particle optics (10 atoms, 5×5×5 k-mesh, 55 empty bands, k·p interpolation between the k-points): 60 s on 4 vCPUs (Intel Xeon).", "Together these used 8.1 vCPU-hours."]}}